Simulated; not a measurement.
{"formula": "BaHfSe3", "space_group": "C222_1", "property": "relaxed structure and formation energy", "method": {"name": "r²SCAN+rVV10", "program": "dft"}, "notes": ["A learned potential took the relaxation's first steps, and DFT finished it. No distortion of lower symmetry was looked for, except any that an order of spins or orbitals brings, so the crystal may be unstable against one.", "The values with spin–orbit coupling rest on a further run, with no atom moved. All the others leave it out.", "The hull is built from a list of measured and predicted phases of these elements, in the same method. Most of those were relaxed by a learned potential and then loosely by DFT, which in a few left the potential's cell as it was.", "In our tests the cohesive energies of 22 transition metals missed by 0.4 eV per atom on average, and a compound carries its elements' errors in proportion.", "A label such as Se1 counts that element's sites, in the structure's order.", "The formation energy is relative to bcc Ba, hcp Hf and trigonal Se."], "caution": "Some of these results are doubtful; see the notes after them.", "values": {"formation_energy_eV_per_atom": -1.882, "energy_above_hull_meV_per_atom": 61, "cohesive_energy_eV_per_atom": 5.29, "band_gap_eV": 0.0, "states_at_fermi_level_per_eV_per_atom": 0.015, "unenhanced_sommerfeld_coefficient_mJ_per_K2_per_mol_of_atoms": 0.03, "density_g_per_cm3": 6.56, "volume_Å3_per_atom": 27.98, "magnetic_order": "none", "formation_energy_with_spin_orbit_eV_per_atom": -1.881, "band_gap_with_spin_orbit_eV": 0.0, "states_at_fermi_level_with_spin_orbit_per_eV_per_atom": 0.017, "dimensions_of_bonding": 3, "is_polar": false, "nearest_neighbours_Å": {"Hf–Se": 2.62, "Ba–Se": 3.57}, "neighbours": {"Ba": "12 Se at 3.57 to 3.77 Å [BaSe₁₂ anticuboctahedron]", "Hf": "6 Se (2 at 2.62, 2 at 2.65 and 2 at 2.69 Å) and 2 Hf at 3.16 Å [HfSe₆ octahedron, angles 87 to 95°]", "Se1": "2 Hf at 2.65 Å (73° apart) and 4 Ba (2 at 3.58 and 2 at 3.73 Å)", "Se2": "2 Hf at 2.62 and 2.69 Å (73° apart) and 4 Ba at 3.57 to 3.77 Å"}, "lowest_mixture_of_other_formulas": [{"formula": "Ba4HfSe6", "space_group": "R-3c", "share_of_atoms": 0.55, "formation_energy_eV_per_atom": -2.208, "structure_is_from": "our own calculations"}, {"formula": "HfSe2", "space_group": "P-3m1", "share_of_atoms": 0.45, "formation_energy_eV_per_atom": -1.545, "structure_is_from": "the Materials Project"}], "energy_above_that_mixture_meV_per_atom": 28}, "structure": {"cell": {"a": 7.151, "b": 12.384, "c": 6.319}, "sites": [["Ba", "4b", 0, 0.1671, 0.25], ["Hf", "4a", 0.5109, 0, 0], ["Se", "4b", 0, 0.6721, 0.25], ["Se", "8c", 0.2415, 0.0861, 0.7553]], "relaxed_in": "r²SCAN+rVV10", "before_relaxation": {"source": "a calculated one from the Alexandria database", "space_group": "C222_1", "cell": {"a": 7.238, "b": 12.519, "c": 6.368}, "sites": [["Ba", "4b", 0, 0.1686, 0.25], ["Hf", "4a", 0.5231, 0, 0], ["Se", "4b", 0, 0.6713, 0.25], ["Se", "8c", 0.2422, 0.0858, 0.7611]]}}, "notes_on_the_results": {"notes": ["The states at the Fermi level are averaged over about 0.1 eV. The mesh of k-points doesn't resolve so few, so they and the Sommerfeld coefficient are only rough.", "Through its 12 Se, Ba shares faces with 8 Ba and 6 Hf, and corners with 6 Ba and 6 Hf. Through its 6 Se, Hf shares faces with 6 Ba and 2 Hf, and corners with 6 Ba.", "The crystal lies 61 meV per atom above another structure of this formula, one from our own calculations in space group Pnma. That structure has a formation energy of −1.942 eV per atom and 27.0 Å³ per atom, and is listed with 20 atoms in its primitive cell. On its own mesh of k-points, that structure's gap is 0.7 eV in r²SCAN+rVV10 (a full calculation, which looks between those k-points, may find it up to 1 eV narrower, or closed).", "No lower state came from starting with parallel spins.", "Any gap is under 0.05 eV, as the valence and conduction bands touch or nearly do.", "With spin–orbit coupling any gap is at most 0.02 eV.", "Its bands, in r²SCAN+rVV10, touch or overlap only slightly, and that functional can close a real gap."], "on_the_method": {"known_error": "On compounds with a large volume per atom in our tests, it missed measured formation enthalpies by 0.06 eV per atom and volumes by 1.7% on average. Its competing phases and elements may have used any of our builds. Put on one zero, their energies agreed within 0.13 meV per atom in nine of ten, but about one magnetic run in fifty ended in another state."}}, "run_times": {"relaxation_and_ground_state": ["The learned potential PET-MAD, first guess at the structure, which DFT may not use (10 atoms): 17 s on 4 vCPUs (AMD EPYC).", "r²SCAN+rVV10 single point, 3 runs (10 atoms): from 21 s (120 k-points, light settings) to 40 s (192 k-points) on 4 vCPUs (AMD EPYC), summing to 86 s.", "r²SCAN+rVV10 single point, 2 runs (10 atoms, 120 k-points, spin-polarised, light settings): 14 to 15 s each on 16 vCPUs (AMD EPYC).", "r²SCAN+rVV10 relaxation, 2 runs (10 atoms): 21 s (120 k-points, 7 steps) and 21 s (336 k-points, 3 steps) on 16 vCPUs (AMD EPYC).", "r²SCAN+rVV10 single point with band energies, 4 runs (10 atoms, 180 k-points): from 14 s (bands at 27 k-points) to 41 s (bands at 446 k-points) on 16 vCPUs (AMD EPYC), summing to 93 s.", "r²SCAN+rVV10 single point with band energies (10 atoms, 180 k-points, bands at 9 k-points): 36 s on 4 vCPUs (AMD EPYC).", "r²SCAN+rVV10 single point with density of states (10 atoms, 64 k-points, 512-point k-mesh for the density of states): 24 s on 16 vCPUs (AMD EPYC).", "r²SCAN+rVV10+SOC single point with density of states (10 atoms, 64 k-points, 512-point k-mesh for the density of states): 2.9 min on 16 vCPUs (AMD EPYC).", "r²SCAN+rVV10+SOC single point with band energies (10 atoms, 64 k-points, bands at 14 k-points): 30 s on 16 vCPUs (AMD EPYC).", "Together these used 1.9 vCPU-hours."]}}